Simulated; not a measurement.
{"formula": "Co4Ni3Pd", "space_group": "C2/m", "property": "magnetic moments under pressure", "method": {"name": "r²SCAN, from cells of slightly less and more volume with the shape and atoms relaxed, at 0 K", "program": "dft", "known_error": "In our tests of r²SCAN on three strongly magnetic metals, the net moment's fall with pressure was within 12% of the measured one in two of them, but three times too small in YFe₂, and in 29 crystals whose d ln m/d ln V was 1 or more, another meta-GGA found no magnetic order in half, and typically differed by a factor of two in the rest."}, "notes": ["The remaining notes are on the crystal's structure and ground state.", "r²SCAN puts the magnetic metals Cr, Fe and Co too low in energy beside many of their compounds, so one that has been made can seem unstable, most of all where that element is among its competing phases.", "r²SCAN can give a metal moments that are too large, or that the real one lacks, and can choose the wrong order."], "structure": {"cell": {"a": 16.417, "b": 2.522, "c": 4.374, "beta": 95.23}, "sites": [["Co", "4i", 0.1327, 0, 0.3772], ["Co", "4i", 0.2485, 0, 0.7531], ["Ni", "2a", 0, 0, 0], ["Ni", "4i", 0.3733, 0, 0.1157], ["Pd", "2d", 0, 0.5, 0.5]], "relaxed_in": "r²SCAN", "starting_structure": "a calculated one from the Alexandria database"}, "values": {"log_moment_slope_with_log_volume": 0.44, "hydrostatic_bulk_modulus_GPa": 212}, "ground_state": {"method": "r²SCAN", "program": "dft", "energy_above_hull_meV_per_atom": 68, "magnetic_order": "ferromagnetic"}, "notes_on_the_results": {"notes": ["With 2% less and more volume (steps of 0.02 in ln V), and the shape and atoms relaxed, in the same magnetic order, the pressure changes by +4.45 and −4.02 GPa, which is a bulk modulus of 212 GPa. Each 1% of volume changes a by 0.33%, b by 0.32% and c by 0.35%, and the angles too.", "The integral of the spin density's size, which is 1.47 μB per atom, changes by −0.89% when squeezed and by +0.86% when stretched, so d ln m/d ln V is 0.44. The net moment changes by −0.071 and +0.069 μB per formula unit."]}, "run_times": {"this_property": ["r²SCAN relaxation in a fixed cell, 7 runs (8 atoms, 1,120 k-points, spin-polarised): from 27 s to 75 s (both of those: 3 steps) on 16 vCPUs, summing to 6.9 min."]}}